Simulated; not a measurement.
{"formula": "Rb5H4At", "space_group": "C2/m", "property": "effective masses", "method": {"name": "r²SCAN+rVV10 without spin–orbit coupling or phonons, as the bare bands' conductivity masses, averaged over each edge's carriers at 300 K", "program": "The DFT code and BoltzTraP2 26.3.1", "known_error": "Without spin–orbit coupling, masses in compounds of Tl, Pb, Bi, Po or At can be far off, and in our tests on two lead chalcogenides were about four times the measured ones or more."}, "notes": ["A carrier's mass is the harmonic mean over directions.", "The distance to the next band is the least at one k-point, among the states within 0.1 eV of the edge.", "Spin–orbit coupling on its heavy atoms can change the masses markedly.", "Coordinates of k are in the reciprocal axes of the conventional cell.", "The remaining notes are on the crystal's structure and ground state.", "Nearly all the compounds of At from which the hull is built are copies of like elements' compounds, so a missing competing phase is likelier than usual.", "Spin–orbit coupling, left out unless a result names it, is strong in At. In our r²SCAN tests it raised four astatides' formation energies by 0.2 eV per At atom, lowered KAtF₄'s by as much, and narrowed the astatides' gaps by up to 0.9 eV.", "The gap in r²SCAN+rVV10 is typically 20 to 30% too narrow, by our tests.", "With spin–orbit coupling a gap in r²SCAN+rVV10 is usually too narrow, so it needn't be nearer the real one than the gap without."], "caution": "Some of these results are doubtful; see the notes after them.", "values": {"electron_mass_mₑ": 1.2, "electron_masses_by_direction_mₑ": {"at 6° from [101]": 0.91, "along b": 1.3, "at 5° from [10−1]": 1.5}, "electron_density_of_states_mass_mₑ": 1.2, "effective_density_of_conduction_states_at_300_K_per_cm3": 3.1e+19, "conduction_bottom_at": "Γ", "distance_to_the_next_conduction_band_eV": 0.45, "hole_mass_mₑ": 3.0, "hole_masses_by_direction_mₑ": {"along a": 1.7, "along b": 2.8, "normal to the ab plane": 19}, "hole_density_of_states_mass_mₑ": 3.7, "effective_density_of_valence_states_at_300_K_per_cm3": 1.8e+20, "valence_top_at": "Γ", "distance_to_the_next_valence_band_eV": 0.06}, "structure": {"cell": {"a": 13.941, "b": 4.402, "c": 11.823, "beta": 116.61}, "sites": [["Rb", "2a", 0, 0, 0], ["Rb", "4i", 0.2088, 0, 0.8322], ["Rb", "4i", 0.3922, 0, 0.664], ["H", "4i", 0.1828, 0, 0.2431], ["H", "4i", 0.4014, 0, 0.0917], ["At", "2c", 0, 0, 0.5]], "relaxed_in": "r²SCAN+rVV10", "starting_structure": "a guess, made by putting other elements into another crystal's structure, with its cell estimated from like compounds, by learned potentials and a fit to DFT's volumes"}, "ground_state": {"method": "r²SCAN+rVV10", "program": "dft", "energy_above_hull_meV_per_atom": 47, "magnetic_order": "none"}, "notes_on_the_results": {"notes": ["With spin–orbit coupling the valence top is at the zone-boundary point k = (1, 0, 0), so the holes' masses may differ from these."]}, "run_times": {"this_property": ["r²SCAN+rVV10 single point with band energies, 5 runs (10 atoms, 30 k-points): from 11 s (bands at 287 k-points) to 33 s (bands at 320 k-points) on 16 vCPUs, summing to 1.9 min.", "BoltzTraP2, band interpolation and Boltzmann transport (10 atoms, 6 bands, 572 irreducible k-points): 5 s on 4 vCPUs (AMD EPYC).", "Together these used 30 vCPU-minutes."]}}